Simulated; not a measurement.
{"material": "amorphous SiO₂/largely crystalline HfO₂ with an oxide layer of 75% Ta and 25% Y", "family": "dipole layers between amorphous silica and largely crystalline hafnia", "design": {"dopant": "Ta", "codopant": "Y", "share": 25}, "added_cations_1e14_per_cm2": {"Ta": 5.44, "Y": 1.81}, "method": "Learned potentials made this structure. NEP89 quenched the two films, and PET-MAD relaxed them, and then, with every mass set to 25 u, melted the middle of the stack at 5000 K, held it at 3200 K for 4.5 ps, cooled it to 1400 K in 9 ps and then to 100 K, and relaxed it. r²SCAN at 500 eV (PAW, Γ point, dipole correction) then relaxed it for up to 12 steps, towards 0.12 eV/Å. Atoms tagged 0 stayed where the potentials put them, and those tagged 2 moved as one body. The undoped stacks' and crystalline oxides' values were calculated beforehand in the DFT code, with the same PAW files. A threshold shift is the vacuum step of a blank, which is the same stack with a layer of HfO₂, less this stack's.", "check_against_measurements": "This method missed its check: for six elements, differences between mean shifts were 0.32 V off, where 0.25 was allowed and predicting no change gives 0.44. That supports a large change's direction, and not its size. The other quantities are unchecked. Measured with Y alone, in other stacks: −0.14 V for 0.1 nm of its oxide, and −0.22 V for 0.7 nm (Zheng et al., IEEE Transactions on Electron Devices, 2022).", "limits": "There is no silicon channel, gate metal or fixed charge, and the layer was put at the interface by hand. The potentials have no explicit long-range electrostatics. PET-MAD's energies favour large dipoles more than r²SCAN's do, so it probably exaggerates differences between layers. The slab's free faces can set its gap. The melt's height is fixed by an assumed volume for each oxide, which the added thickness mostly repeats.", "note": "This is one small glass. Its step scatters from glass to glass by 0.6 to 1.2 V, depending on the layer, so only the mean of many is a prediction. A state's shares are as the DFT code divides it among the atoms, and another division would give other shares.", "zero_of_the_shifts": "The blank only adds HfO₂ to HfO₂, which should shift nothing, yet its vacuum step lies 0.26 ± 0.05 V from that of the stack with no layer, for an unknown cause. So the zero of these shifts is unsure by about that much, and those from the blank were mostly more negative than the measured ones. This layer's mean shift is negative from the blank and positive from the stack with no layer, so the calculation doesn't show which way it moves a threshold.", "threshold_shift_of_all_cells_V": {"mean": -0.207, "standard_error": 0.069, "cells": 126, "mean_from_the_stack_with_no_layer": 0.056}, "r2SCAN": {"vacuum_step_hafnia_less_silica_eV": -1.771, "slab_gap_eV": 4.054, "highest_filled_state_shares": {"O": 0.95, "Si": 0.01, "Hf": 0.02, "Ta": 0.02, "Y": 0.0}, "lowest_empty_state_shares": {"O": 0.36, "Si": 0.01, "Hf": 0.07, "Ta": 0.56, "Y": 0.01}, "threshold_shift_V": -0.059, "largest_force_left_eV_per_angstrom": 0.076, "dopants": {"Ta": {"effective_coordination_number": 4.85, "oxygen_bond_angstrom": 1.932, "share_of_its_oxygens_on_Si": 0.45, "share_of_its_oxygens_on_Hf": 0.34}, "Y": {"effective_coordination_number": 5.26, "oxygen_bond_angstrom": 2.238, "share_of_its_oxygens_on_Si": 0.22, "share_of_its_oxygens_on_Hf": 0.22}}, "Si_O_Si_bridges": 41, "oxygens_on_one_Si": 14, "O_O_bonds": 0}, "structure_from_the_learned_potentials": {"cell_angstrom": [10.5, 10.5, 30.0], "elements": "O O Si O O Si O O O O Si Si O Si O O Si Si Si O Si O O O Si Si O O O O Si Si O O O O Si O O O O O Si O Si Si O Si O O O O Si O O O O O O O O Si O Si Si Si O O Si O O O O O Hf O O O O O O Hf Hf Hf Hf O Hf Hf O O O O O O O Hf O Hf O O O O O O Hf O Hf Hf O O Hf O Hf O O O O O Hf Hf Hf O O Hf O O O Hf O O O Hf Hf O O Hf O O O O Hf Hf O O O Ta O Y O Ta O Ta O O Ta O O O O O O Ta O O O O Y O O Ta", "tags": "10011100110111100111001010010100011010000001010000110001011001111111010121122121211112211111222221211221122211222122111111112222111221221211222211111111111111111111111111", "positions_angstrom": [[5.671, 5.866, 13.697], [4.109, 6.675, 7.592], [1.584, 4.051, 8.116], [9.935, 1.051, 10.936], [6.983, 5.649, 11.328], [1.925, 4.119, 11.273], [2.352, 7.379, 5.839], [8.678, 5.124, 7.733], [4.003, 1.73, 10.477], [8.257, 3.837, 9.709], [1.629, 8.667, 6.56], [6.241, 6.66, 12.358], [1.206, 0.112, 12.813], [1.549, 9.026, 9.713], [3.814, 9.478, 12.716], [1.655, 8.47, 8.186], [7.398, 9.168, 8.649], [0.36, 0.253, 14.255], [3.988, 8.657, 11.318], [2.678, 3.35, 14.734], [3.836, 0.393, 6.417], [2.869, 3.189, 7.648], [9.865, 9.551, 14.661], [0.127, 3.354, 7.951], [9.303, 5.401, 15.764], [7.943, 5.652, 6.369], [7.91, 9.407, 5.549], [0.001, 9.088, 10.157], [6.96, 10.434, 7.728], [3.364, 9.747, 16.921], [5.672, 6.67, 8.012], [6.789, 10.482, 6.108], [5.194, 10.15, 5.867], [2.123, 0.055, 9.734], [3.869, 0.862, 18.822], [5.534, 3.272, 6.774], [9.343, 10.032, 10.799], [0.074, 8.82, 6.072], [6.182, 8.06, 8.708], [6.534, 6.389, 6.681], [7.602, 4.289, 5.496], [2.514, 9.981, 6.165], [3.943, 3.288, 6.418], [4.564, 9.705, 10.208], [9.007, 8.393, 6.274], [4.154, 2.621, 14.516], [3.984, 0.674, 8.023], [2.973, 6.073, 6.586], [8.116, 2.613, 7.399], [3.692, 1.853, 5.664], [1.352, 2.642, 11.706], [1.625, 4.35, 9.702], [9.042, 3.619, 8.247], [3.614, 4.779, 5.764], [7.008, 1.477, 5.463], [3.55, 4.138, 11.388], [8.846, 6.849, 5.722], [1.362, 5.194, 12.273], [8.884, 9.675, 12.281], [8.65, 8.45, 7.873], [5.913, 5.393, 8.98], [3.695, 0.445, 9.59], [10.156, 1.641, 13.674], [0.415, 1.454, 12.185], [4.571, 2.904, 11.417], [6.818, 4.571, 10.122], [2.537, 8.17, 10.718], [5.972, 3.343, 10.755], [7.038, 2.917, 6.233], [7.957, 9.813, 9.992], [1.665, 5.462, 7.338], [4.66, 2.441, 12.974], [0.422, 5.96, 24.53], [9.345, 4.134, 18.947], [2.559, 4.267, 20.37], [8.062, 7.701, 22.522], [5.341, 0.705, 22.717], [0.086, 7.649, 12.592], [8.106, 2.449, 24.476], [3.944, 9.533, 20.753], [0.416, 2.46, 24.536], [5.235, 9.693, 18.866], [2.597, 7.735, 20.331], [10.442, 5.969, 19.056], [5.305, 5.835, 19.176], [0.414, 9.462, 24.537], [6.814, 4.2, 24.103], [7.756, 7.587, 20.509], [9.164, 9.507, 20.84], [0.092, 4.417, 15.553], [9.405, 6.196, 17.176], [6.608, 5.876, 20.798], [8.062, 4.198, 22.518], [8.106, 9.446, 24.482], [5.341, 4.205, 22.713], [1.564, 7.711, 24.108], [0.091, 0.708, 22.72], [2.564, 0.627, 20.431], [2.812, 7.716, 22.521], [3.917, 2.432, 20.898], [1.394, 9.43, 20.594], [8.062, 0.697, 22.524], [5.341, 7.708, 22.715], [6.659, 2.474, 20.801], [5.257, 2.537, 19.347], [0.089, 7.71, 22.721], [4.226, 2.456, 23.002], [6.812, 7.701, 24.106], [5.074, 5.912, 16.911], [6.475, 9.159, 17.409], [1.562, 0.71, 24.111], [8.111, 5.945, 24.476], [9.477, 2.455, 23.005], [9.187, 2.434, 20.855], [5.665, 2.454, 24.53], [2.857, 9.462, 24.481], [6.401, 0.911, 18.882], [1.448, 2.476, 20.276], [7.876, 4.161, 20.426], [10.359, 9.415, 19.055], [10.44, 2.452, 18.943], [1.517, 0.348, 15.413], [1.299, 7.7, 18.639], [7.845, 0.718, 20.399], [2.813, 4.208, 22.517], [2.862, 5.96, 24.472], [2.86, 2.463, 24.479], [9.479, 5.954, 23.004], [1.414, 5.959, 20.532], [4.156, 7.712, 18.863], [6.933, 6.998, 18.657], [9.475, 9.457, 23.008], [6.811, 0.7, 24.108], [6.65, 9.315, 20.298], [5.669, 5.954, 24.527], [4.229, 5.957, 22.999], [9.209, 5.886, 20.83], [0.091, 4.205, 22.719], [3.927, 6.01, 20.829], [1.371, 0.405, 18.581], [1.567, 4.208, 24.106], [4.225, 9.458, 23.006], [5.664, 9.453, 24.534], [2.812, 0.714, 22.524], [7.393, 7.616, 12.92], [1.795, 3.924, 16.409], [7.894, 4.586, 15.609], [1.238, 6.334, 13.975], [4.995, 7.422, 11.625], [6.141, 5.343, 15.452], [9.575, 6.531, 14.613], [9.142, 8.215, 13.458], [9.303, 0.77, 18.952], [2.214, 8.24, 14.801], [7.929, 7.957, 17.269], [0.735, 2.278, 17.038], [6.497, 4.122, 18.86], [3.2, 2.663, 17.122], [4.763, 8.504, 15.163], [1.359, 4.477, 18.374], [9.36, 9.18, 17.241], [3.504, 9.614, 14.571], [2.295, 5.719, 16.038], [9.216, 7.684, 19.123], [7.256, 7.068, 15.756], [4.005, 4.231, 19.024], [3.367, 7.48, 16.726], [5.254, 3.622, 15.243], [3.999, 1.074, 15.083], [2.441, 0.934, 17.05]]}, "structure_after_r2SCAN": {"cell_angstrom": [10.5, 10.5, 30.0], "elements": "O O Si O O Si O O O O Si Si O Si O O Si Si Si O Si O O O Si Si O O O O Si Si O O O O Si O O O O O Si O Si Si O Si O O O O Si O O O O O O O O Si O Si Si Si O O Si O O O O O Hf O O O O O O Hf Hf Hf Hf O Hf Hf O O O O O O O Hf O Hf O O O O O O Hf O Hf Hf O O Hf O Hf O O O O O Hf Hf Hf O O Hf O O O Hf O O O Hf Hf O O Hf O O O O Hf Hf O O O Ta O Y O Ta O Ta O O Ta O O O O O O Ta O O O O Y O O Ta", "tags": "10011100110111100111001010010100011010000001010000110001011001111111010121122121211112211111222221211221122211222122111111112222111221221211222211111111111111111111111111", "positions_angstrom": [[5.673, 5.797, 13.621], [4.109, 6.675, 7.592], [1.584, 4.051, 8.116], [9.942, 1.041, 10.924], [7.042, 5.662, 11.295], [1.945, 4.074, 11.256], [2.352, 7.379, 5.839], [8.678, 5.124, 7.733], [4.016, 1.753, 10.418], [8.265, 3.83, 9.705], [1.629, 8.667, 6.56], [6.27, 6.644, 12.323], [1.229, 0.037, 12.732], [1.566, 9.014, 9.712], [3.85, 9.468, 12.651], [1.655, 8.47, 8.186], [7.398, 9.168, 8.649], [0.424, 0.191, 14.192], [4.031, 8.639, 11.26], [2.713, 3.239, 14.685], [3.836, 0.393, 6.417], [2.869, 3.189, 7.648], [9.927, 9.505, 14.628], [0.127, 3.354, 7.951], [9.316, 5.304, 15.668], [7.943, 5.652, 6.369], [7.91, 9.407, 5.549], [0.019, 9.076, 10.166], [6.96, 10.434, 7.728], [3.404, 9.628, 16.895], [5.672, 6.67, 8.012], [6.789, 10.482, 6.108], [5.194, 10.15, 5.867], [2.142, 0.039, 9.754], [3.79, 0.751, 18.747], [5.534, 3.272, 6.774], [9.356, 10.02, 10.789], [0.074, 8.82, 6.072], [6.182, 8.06, 8.708], [6.534, 6.389, 6.681], [7.602, 4.289, 5.496], [2.514, 9.981, 6.165], [3.943, 3.288, 6.418], [4.6, 9.71, 10.178], [9.007, 8.393, 6.274], [4.19, 2.522, 14.46], [3.984, 0.674, 8.023], [2.973, 6.073, 6.586], [8.116, 2.613, 7.399], [3.692, 1.853, 5.664], [1.427, 2.574, 11.663], [1.641, 4.339, 9.698], [9.042, 3.619, 8.247], [3.614, 4.779, 5.764], [7.008, 1.477, 5.463], [3.564, 4.136, 11.401], [8.846, 6.849, 5.722], [1.315, 5.117, 12.25], [8.895, 9.65, 12.271], [8.65, 8.45, 7.873], [5.913, 5.393, 8.98], [3.708, 0.442, 9.58], [10.248, 1.602, 13.653], [0.461, 1.413, 12.144], [4.584, 2.895, 11.389], [6.832, 4.573, 10.107], [2.578, 8.141, 10.681], [5.989, 3.362, 10.77], [7.038, 2.917, 6.233], [7.969, 9.818, 9.985], [1.665, 5.462, 7.338], [4.661, 2.353, 12.916], [0.315, 5.814, 24.436], [9.282, 3.987, 18.854], [2.476, 4.13, 20.276], [7.955, 7.556, 22.427], [5.235, 0.56, 22.622], [0.096, 7.619, 12.549], [8.0, 2.304, 24.381], [3.86, 9.39, 20.639], [0.31, 2.315, 24.441], [5.146, 9.561, 18.757], [2.519, 7.588, 20.235], [10.371, 5.837, 18.985], [5.24, 5.695, 19.093], [0.308, 9.317, 24.442], [6.707, 4.055, 24.008], [7.667, 7.442, 20.418], [9.076, 9.372, 20.753], [0.104, 4.318, 15.487], [9.379, 6.064, 17.102], [6.511, 5.73, 20.72], [7.955, 4.053, 22.423], [8.0, 9.301, 24.387], [5.234, 4.06, 22.618], [1.457, 7.566, 24.013], [-0.015, 0.562, 22.625], [2.476, 0.487, 20.349], [2.705, 7.572, 22.426], [3.83, 2.288, 20.808], [1.31, 9.298, 20.532], [7.955, 0.552, 22.429], [5.234, 7.563, 22.62], [6.576, 2.329, 20.712], [5.186, 2.401, 19.263], [-0.017, 7.565, 22.626], [4.119, 2.311, 22.908], [6.706, 7.556, 24.011], [5.098, 5.777, 16.804], [6.419, 8.979, 17.349], [1.455, 0.565, 24.016], [8.004, 5.8, 24.382], [9.37, 2.31, 22.91], [9.102, 2.291, 20.756], [5.558, 2.308, 24.436], [2.751, 9.317, 24.386], [6.318, 0.767, 18.791], [1.361, 2.332, 20.168], [7.801, 4.014, 20.326], [10.297, 9.272, 18.984], [10.374, 2.31, 18.824], [1.62, 0.242, 15.313], [1.201, 7.568, 18.603], [7.765, 0.573, 20.297], [2.706, 4.063, 22.422], [2.756, 5.815, 24.377], [2.753, 2.318, 24.384], [9.372, 5.809, 22.909], [1.325, 5.809, 20.466], [4.094, 7.548, 18.762], [6.905, 6.805, 18.571], [9.368, 9.312, 22.913], [6.704, 0.555, 24.013], [6.569, 9.163, 20.19], [5.562, 5.809, 24.432], [4.123, 5.812, 22.904], [9.116, 5.744, 20.735], [-0.016, 4.06, 22.624], [3.835, 5.877, 20.738], [1.315, 0.255, 18.49], [1.46, 4.063, 24.011], [4.118, 9.312, 22.911], [5.557, 9.308, 24.439], [2.706, 0.569, 22.429], [7.396, 7.604, 12.922], [1.799, 3.826, 16.328], [7.93, 4.465, 15.476], [1.252, 6.304, 13.906], [5.034, 7.405, 11.576], [6.175, 5.217, 15.347], [9.605, 6.465, 14.559], [9.166, 8.186, 13.432], [9.238, 0.634, 18.861], [2.292, 8.16, 14.724], [7.892, 7.806, 17.2], [0.744, 2.142, 16.943], [6.435, 3.973, 18.769], [3.185, 2.551, 17.083], [4.833, 8.457, 15.07], [1.308, 4.346, 18.295], [9.31, 9.033, 17.156], [3.565, 9.568, 14.497], [2.307, 5.62, 15.991], [9.144, 7.558, 19.049], [7.263, 6.943, 15.66], [3.941, 4.102, 18.953], [3.465, 7.376, 16.569], [5.298, 3.501, 15.178], [4.071, 0.986, 15.048], [2.446, 0.82, 17.014]]}, "run_times": ["melt and quench of 2 cells with the learned potential PET-MAD, 64 runs (170 atoms): 2,291 to 6,774 s each on 4 vCPUs (AMD EPYC, Intel Xeon).", "r²SCAN relaxation, 128 runs (170 atoms): 118 to 1,296 s each on 16 vCPUs (AMD EPYC, Intel Xeon).", "HSE06 single point, 4 runs (170 atoms): 442 to 1,157 s each on 16 vCPUs (AMD EPYC)."]}